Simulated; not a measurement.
{"formula": "Sr6AsP3", "space_group": "P2_1/c", "property": "lattice thermal conductivity", "of": {"temperature_K": 300}, "method": {"name": "harmonic phonons by finite displacements in r²SCAN+rVV10", "program": "Our DFT code for the forces and phonopy 4.13 for the interpolation, with our own scripts for the force constants and sums", "known_error": "In our tests of r²SCAN, 11 of 136 crystals with a measured structure had an imaginary mode, and in 7 crystals whose lowest mode was at 20i to 73i cm⁻¹, VASP's lay within 9 cm⁻¹ of it."}, "notes": ["The remaining notes are on the crystal's structure and ground state.", "The gap in r²SCAN+rVV10 is typically 20 to 30% too narrow, by our tests."], "caution": "Some of these results are doubtful; see the notes after them.", "structure": {"cell": {"a": 7.652, "b": 8.015, "c": 13.139, "beta": 123.58}, "sites": [["Sr", "4e", 0.0989, 0.0869, 0.2518], ["Sr", "4e", 0.292, 0.6891, 0.0975], ["Sr", "4e", 0.3856, 0.1765, 0.0541], ["As", "2a", 0, 0, 0], ["P", "2d", 0.5, 0, 0.5], ["P", "4e", 0.2889, 0.0697, 0.7706]], "relaxed_in": "r²SCAN+rVV10", "starting_structure": "a calculated one from the Alexandria database"}, "values": {"conductivity_W_per_m_K": null}, "ground_state": {"method": "r²SCAN+rVV10", "program": "our DFT code", "energy_above_hull_meV_per_atom": 64, "magnetic_order": "none"}, "notes_on_the_results": {"notes": ["No conductivity was calculated, since the Boltzmann equation needs every phonon to be real.", "There are imaginary modes at 7 of the 8 wavevectors that were calculated. The lowest calculated mode is 35i cm⁻¹ at Γ. It has 82% of its kinetic energy on Sr and 16% on P. Sr moves furthest. So the crystal would distort at 0 K, unless zero-point motion prevents it. Heat can make such a structure stable, which harmonic phonons can't show."]}, "run_times": {"this_property": ["Our DFT code, r²SCAN+rVV10 single point, 147 runs: from 8 s (20 atoms, 32 k-points) to 90 s (40 atoms, 16 k-points) on 16 vCPUs, summing to 92 min.", "Our DFT code, r²SCAN DFPT permittivity and Born charges with their ground state (20 atoms, 36 k-points, further k-points of its own for the field's response): 4.0 min on 16 vCPUs (Intel Xeon).", "phonopy, phonon spectrum and thermal properties from given force constants (20 atoms): 4 s on 4 vCPUs (AMD EPYC).", "phonopy, phonon density of states from given force constants (20 atoms): 2 s on 4 vCPUs (AMD EPYC).", "Together these used 26 vCPU-hours."]}}